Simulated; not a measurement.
{"formula": "MnSeS", "space_group": "R3m", "property": "band gap", "method": {"name": "HSE06, without phonons or spin–orbit coupling", "program": "dft", "known_error": "In our tests on 44 magnetic insulators of 3d metals, HSE06 missed the measured gap, mostly an edge of absorption, by 0.7 eV on average, and was usually too wide."}, "notes": ["Whether the gap is direct is judged in the zone of the magnetic cell, which is 4 times as large as the crystal's primitive cell and folds its bands.", "HSE06 can hold up moments and open a false gap in a compound that is really a metal, as many with one d electron or a mixed valence are.", "The remaining notes are on the crystal's structure and ground state.", "A non-collinear magnetic order, of which none was calculated, may be lower.", "r²SCAN+rVV10 can choose the wrong magnetic order, or give one to a crystal that really has none."], "caution": "The crystal's structure or ground state is in some doubt; see the notes after the results.", "structure": {"cell": {"a": 3.421, "c": 17.693}, "sites": [["Mn", "3a", 0, 0, 0], ["Se", "3a", 0, 0, 0.2501], ["S", "3a", 0, 0, 0.7381]], "relaxed_in": "r²SCAN+rVV10", "starting_structure": "a calculated one from the Alexandria database"}, "values": {"band_gap_eV": 0.39, "gap_type": "indirect", "least_direct_gap_eV": 0.75}, "ground_state": {"method": "r²SCAN+rVV10", "program": "dft", "energy_above_hull_meV_per_atom": 8, "band_gap_eV": 0.16, "magnetic_order": "antiferromagnetic"}, "notes_on_the_results": {"notes": ["The remaining notes are on the crystal's structure and ground state.", "The crystal's relaxation began in space group Cm with 3 atoms in the primitive cell, and ended within 0.03 Å of the higher symmetry of space group R3m.", "In its magnetic order, a distortion strains the crystal by up to 0.4% and shifts atoms by up to 0.02 Å, which is averaged out in the structure that is given.", "Calculated moments can open a gap as narrow as this crystal's in one that is really a metal, as r²SCAN's do in TaSe₂, though a real gap may also be wider."]}, "run_times": {"this_property": ["HSE06 single point with band energies, 4 runs (12 atoms, 30 k-points, spin-polarised): from 80 s (bands at 7 k-points) to 2.0 min (bands at 15 k-points) on 16 vCPUs (AMD EPYC), summing to 6.5 min.", "PBEsol+U single point, 6 runs (12 atoms, 18 k-points, spin-polarised): 13 to 17 s each on 4 vCPUs (AMD EPYC), summing to 88 s.", "PBEsol+U search for the lowest filling of the orbitals (12 atoms, 18 k-points, spin-polarised, light settings): 27 s on 4 vCPUs (AMD EPYC).", "HSE06 single point with band energies (12 atoms, 30 k-points, bands at 13 k-points, spin-polarised): 10 min on 16 vCPUs (AMD EPYC).", "Together these used 4.7 vCPU-hours."]}}